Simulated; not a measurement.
{"formula": "Cu2VO3(AsO4)", "space_group": "Cm", "property": "phonon spectrum", "method": {"name": "harmonic phonons by finite displacements in r²SCAN", "program": "Our DFT code for the forces and phonopy 4.13 for the dynamical matrices, with our own scripts for the force constants, their interpolation and the sums", "known_error": "In our tests of r²SCAN, 11 of 136 crystals with a measured structure had an imaginary mode, and in 7 crystals whose lowest mode was at 20i to 73i cm⁻¹, VASP's lay within 9 cm⁻¹ of it. Those tests had phonopy's usual interpolation, and not this one, which hasn't been tested against measurement. It's least sure for the softest sound waves, which it can make too stiff or too soft, above all in layers, chains or molecules."}, "notes": ["The force constants are from frozen waves at 6 distinct wavevectors, on a superlattice that is at least 9 Å across.", "The LO–TO splitting is from Born charges and ε∞ found by perturbation theory in our DFT code with PBEsol+U, on the crystal as relaxed in PBEsol+U, with a U of 7 eV on Cu and 2.4 eV on V, so the longitudinal modes and the highest frequency are less sure than the rest.", "The optical frequencies at Γ are without the shift of the longitudinal modes.", "The zone's boundary is listed only where a wave doubles the cell.", "A negative frequency is an imaginary one.", "Wavevectors q are in the reciprocal axes of the conventional cell. After ≡ comes the shortest equivalent one.", "The remaining notes are on the crystal's structure and ground state.", "r²SCAN can choose the wrong magnetic order, or give one to a crystal that really has none."], "caution": "Some of these results are doubtful; see the notes after them.", "values": {"has_imaginary_modes": true, "most_imaginary_frequency_cm-1": -54, "most_imaginary_at": "q = (0, 0, 1/2)", "highest_frequency_cm-1": 1005, "optical_frequencies_at_gamma_cm-1": [34, 53, 57, 122, 136, 143, 182, 184, 237, 256, 256, 272, 292, 297, 326, 362, 375, 380, 419, 423, 444, 473, 523, 736, 791, 803, 817, 904, 921, 963], "highest_longitudinal_frequency_at_gamma_cm-1": 1005, "frequencies_at_zone_boundary_cm-1": {"q = (0, 0, 1/2)": [-54, 62, 80, 86, 104, 107, 124, 171, 173, 189, 215, 228, 250, 256, 259, 276, 295, 315, 349, 358, 383, 397, 411, 462, 487, 532, 755, 780, 817, 852, 916, 947, 977], "q = (1, 0, 0) ≡ (0, 1, 0)": [-16, 40, 96, 96, 107, 122, 123, 164, 177, 195, 207, 219, 228, 247, 277, 295, 308, 330, 340, 348, 370, 375, 417, 462, 497, 536, 738, 801, 814, 834, 923, 945, 971], "q = (1/2, 1/2, 1/2)": [-10, 53, 64, 85, 106, 113, 122, 146, 159, 185, 213, 225, 234, 246, 267, 284, 306, 324, 344, 368, 380, 420, 432, 451, 482, 528, 732, 803, 812, 832, 922, 947, 974], "q = (1, 0, 1/2)": [9, 45, 61, 77, 80, 92, 100, 120, 163, 172, 174, 231, 239, 255, 280, 298, 306, 312, 362, 370, 400, 413, 423, 449, 489, 516, 750, 800, 805, 822, 927, 933, 970], "q = (1/2, 1/2, 0)": [16, 39, 53, 82, 90, 110, 118, 132, 163, 178, 216, 232, 234, 255, 270, 297, 311, 330, 340, 356, 374, 422, 423, 461, 476, 534, 769, 781, 811, 832, 907, 944, 993]}, "dispersion_cm-1": {"(ζ, 0, 0)": {"ζ = 0": [0, 0, 0, 34, 57, 57, 130, 136, 143, 182, 184, 238, 256, 256, 277, 292, 302, 326, 363, 375, 391, 419, 444, 451, 488, 523, 786, 793, 817, 817, 917, 921, 1000], "ζ = 1/2*": [17, 40, 71, 79, 89, 97, 122, 124, 152, 194, 199, 218, 248, 257, 286, 287, 310, 332, 348, 362, 378, 397, 440, 454, 487, 529, 764, 801, 815, 821, 919, 933, 986], "ζ = 1": [-16, 40, 96, 96, 107, 122, 123, 164, 177, 195, 207, 219, 228, 247, 277, 295, 308, 330, 340, 348, 370, 375, 417, 462, 497, 536, 738, 801, 814, 834, 923, 945, 971]}, "(0, ζ, 0)": {"ζ = 0": [0, 0, 0, 36, 53, 58, 122, 136, 143, 182, 198, 237, 256, 256, 272, 293, 297, 326, 362, 379, 380, 423, 423, 455, 473, 540, 736, 791, 803, 839, 904, 963, 993], "ζ = 1/2*": [-16, 38, 71, 79, 85, 116, 132, 146, 156, 168, 215, 231, 237, 248, 263, 298, 311, 328, 334, 367, 383, 394, 418, 464, 486, 538, 737, 795, 814, 832, 908, 963, 979], "ζ = 2/3*": [-19, 43, 79, 93, 103, 115, 136, 146, 173, 184, 206, 220, 237, 250, 267, 297, 312, 329, 333, 360, 375, 387, 416, 464, 492, 537, 737, 797, 817, 830, 913, 959, 973], "ζ = 1": [-16, 40, 96, 96, 107, 122, 123, 164, 177, 195, 207, 219, 228, 247, 277, 295, 308, 330, 340, 348, 370, 375, 417, 462, 497, 536, 738, 801, 814, 834, 923, 945, 971]}, "(0, 0, ζ)": {"ζ = 0": [0, 0, 0, 34, 57, 80, 125, 136, 143, 182, 184, 243, 256, 269, 282, 292, 297, 330, 362, 375, 380, 419, 428, 444, 473, 523, 756, 801, 817, 848, 921, 941, 977], "ζ = 1/4*": [-42, 46, 66, 80, 92, 104, 118, 125, 157, 192, 209, 241, 243, 254, 269, 289, 297, 331, 353, 365, 387, 402, 414, 456, 482, 527, 756, 790, 817, 850, 919, 943, 977], "ζ = 1/2": [-54, 62, 80, 86, 104, 107, 124, 171, 173, 189, 215, 228, 250, 256, 259, 276, 295, 315, 349, 358, 383, 397, 411, 462, 487, 532, 755, 780, 817, 852, 916, 947, 977]}}, "density_of_states": {"bin_width_cm-1": 100, "percent_of_modes": [14, 16, 18, 16, 11, 3, 0, 5, 7, 9, 0], "percent_imaginary": 1.3}, "mean_frequency_cm-1": null, "zero_point_energy_meV_per_atom": null, "vibrational_entropy_J_per_K_mol_atoms": null, "isochoric_heat_capacity_J_per_K_mol_atoms": null}, "structure": {"cell": {"a": 7.316, "b": 8.199, "c": 4.986, "beta": 111.84}, "sites": [["Cu", "4b", 0, 0.184, 0], ["V", "2a", 0.3165, 0, 0.5581], ["As", "2a", 0.7281, 0, 0.3752], ["O", "2a", 0.1005, 0, 0.2468], ["O", "2a", 0.5118, 0, 0.4332], ["O", "2a", 0.9092, 0, 0.7094], ["O", "4b", 0.2277, 0.3289, 0.1892], ["O", "4b", 0.3279, 0.1642, 0.7586]], "relaxed_in": "r²SCAN", "starting_structure": "a calculated one from the Open Quantum Materials Database"}, "ground_state": {"method": "r²SCAN", "program": "our DFT code", "energy_above_hull_meV_per_atom": 10, "magnetic_order": "antiferromagnetic"}, "notes_on_the_results": {"notes": ["For the interpolation, each force constant, apart from the dipoles' part, which is summed by Ewald's method, is shared among its pair's periodic images, with weights that fall as the seventh power of their distance, and the shares are then adjusted to meet Born and Huang's conditions of rotational invariance and zero stress. That leaves the modes at the superlattice's own wavevectors as they were calculated.", "There are imaginary modes at 3 of the 6 wavevectors that were calculated. The lowest calculated mode is 54i cm⁻¹ at q = (0, 0, 1/2). It has 55% of its kinetic energy on Cu and 42% on O. O moves furthest. So the crystal would distort at 0 K, unless zero-point motion prevents it. Heat can make such a structure stable, which harmonic phonons can't show.", "The sums over the modes don't count as values, since they need every mode to be real. With every imaginary mode, which is 1.3% of all, taken as a real one of the same size, the sums over the zone give a mean frequency of 381 cm⁻¹, a zero-point energy of 70.8 meV per atom, and at 298 K an entropy of 22.5 and a heat capacity of 18.5 J/(K·mol of atoms). The lowest gap in the spectrum runs from 500 to 516 cm⁻¹.", "The forces are those of its calculated antiferromagnetic order at 0 K.", "The dispersion's lines are in the reciprocal axes of the conventional cell, and run from Γ up to the wave that doubles the primitive cell. A point with * is interpolated, which is least sure for the lowest branches, and can make a real mode imaginary, or an imaginary one real. At ζ = 0 the longitudinal modes have their shift for that direction. On a superlattice under 10 Å across, a low mode with * can be off by half or more, as one was in our test of HfVGe.", "The remaining notes are on the crystal's structure and ground state.", "The crystal's relaxation moved far from the starting structure.", "Without a U, the gap in r²SCAN of a compound with moments on an open d shell can be several times too narrow."]}, "run_times": {"this_property": ["Our DFT code, r²SCAN single point, 162 runs (spin-polarised): from 20 s (22 atoms, 96 k-points) to 1.9 min (44 atoms, 48 k-points) on 16 vCPUs (AMD EPYC), summing to 2.6 h.", "Our DFT code, PBEsol+U single point, 4 runs (22 atoms, spin-polarised): from 16 s (20 k-points, light settings) to 34 s (40 k-points) on 4 vCPUs (AMD EPYC), summing to 96 s.", "Our DFT code, PBEsol+U single point (22 atoms, 144 k-points, spin-polarised): 39 s on 16 vCPUs (AMD EPYC).", "Our DFT code, PBEsol+U search for the lowest filling of the orbitals, 2 runs (22 atoms, 12 k-points, spin-polarised, light settings): 14 to 33 s each on 4 vCPUs (AMD EPYC).", "Our DFT code, PBEsol+U relaxation (22 atoms, 40 k-points, spin-polarised, 9 steps): 30 s on 16 vCPUs (AMD EPYC).", "Our DFT code, PBEsol+U single point with band energies, 2 runs (22 atoms, 144 k-points, spin-polarised): 23 s (bands at 10 k-points) and 48 s (bands at 86 k-points) on 16 vCPUs (AMD EPYC).", "Our DFT code, PBEsol+U DFPT permittivity and Born charges with their ground state (22 atoms, 60 k-points, further k-points of its own for the field's response, spin-polarised): 75 s on 16 vCPUs (AMD EPYC).", "phonopy, phonon spectrum and thermal properties from given force constants (11 atoms): 4 s on 4 vCPUs (AMD EPYC).", "phonopy, phonon spectrum and thermal properties from given force constants (11 atoms): 17 s on 1 vCPU (Intel Xeon).", "phonopy, phonon density of states from given force constants (11 atoms): 6 s on 1 vCPU (Intel Xeon).", "phonopy, phonon dispersion from given force constants (11 atoms): 1 s on 1 vCPU (Intel Xeon).", "Together these used 43 vCPU-hours."]}}